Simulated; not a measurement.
{"formula": "Ti2S", "space_group": "Pnma", "property": "relaxed structure and formation energy", "method": {"name": "r²SCAN", "program": "dft", "known_error": "On compounds other than oxides and halides in our tests, it missed measured formation enthalpies by 0.06 eV per atom and volumes by 1.6% on average. Its competing phases and elements may have used any of our builds. Put on one zero, their energies agreed within 0.13 meV per atom in nine of ten, but about one magnetic run in fifty ended in another state."}, "notes": ["A learned potential took the relaxation's first steps, and DFT finished it. No distortion of lower symmetry was looked for, except any that an order of spins or orbitals brings, so the crystal may be unstable against one.", "The hull is built from a list of measured and predicted phases of these elements, in the same method. Most of those were relaxed by a learned potential and then loosely by DFT, which in a few left the potential's cell as it was.", "In our tests the cohesive energies of 22 transition metals missed by 0.4 eV per atom on average, and a compound carries its elements' errors in proportion.", "The states at the Fermi level are averaged over about 0.1 eV.", "A label such as Ti1 counts that element's sites, in the structure's order.", "The formation energy is relative to ω-Ti (lower in r²SCAN than its usual form) and orthorhombic S₈."], "structure": {"cell": {"a": 6.461, "b": 3.314, "c": 8.015}, "sites": [["Ti", "4c", 0.0205, 0.25, 0.1694], ["Ti", "4c", 0.1489, 0.25, 0.5595], ["S", "4c", 0.273, 0.25, 0.8493]], "relaxed_in": "r²SCAN", "before_relaxation": {"source": "a calculated one from the Alexandria database", "space_group": "Pnma", "cell": {"a": 6.48, "b": 3.322, "c": 8.045}, "sites": [["Ti", "4c", 0.0177, 0.25, 0.1705], ["Ti", "4c", 0.1494, 0.25, 0.5594], ["S", "4c", 0.2745, 0.25, 0.849]]}}, "values": {"formation_energy_eV_per_atom": -1.159, "energy_above_hull_meV_per_atom": 50, "cohesive_energy_eV_per_atom": 5.27, "band_gap_eV": 0.0, "states_at_fermi_level_per_eV_per_atom": 0.66, "unenhanced_sommerfeld_coefficient_mJ_per_K2_per_mol_of_atoms": 1.54, "density_g_per_cm3": 4.95, "volume_Å3_per_atom": 14.3, "magnetic_order": "none", "dimensions_of_bonding": 3, "is_polar": false, "nearest_neighbours_Å": {"Ti–S": 2.42}, "neighbours": {"Ti1": "5 S (2 at 2.52, 2 at 2.57 and 1 at 3.04 Å) and 12 Ti at 2.84 to 3.48 Å", "Ti2": "4 S (2 at 2.42, 1 at 2.46 and 1 at 2.54 Å) and 10 Ti at 2.71 to 3.31 Å", "S": "9 Ti (8 at 2.42 to 2.57 and 1 at 3.04 Å)"}, "lowest_mixture_of_other_formulas": [{"formula": "Ti3S", "space_group": "Cmcm", "share_of_atoms": 0.667, "formation_energy_eV_per_atom": -0.92, "structure_is_from": "Alexandria"}, {"formula": "TiS", "space_group": "P-6m2", "share_of_atoms": 0.333, "formation_energy_eV_per_atom": -1.651, "structure_is_from": "the Materials Project"}], "energy_above_that_mixture_meV_per_atom": 4}, "measured": ["Measured on Ti2S (Pnnm): band gap 0 eV (metallic, no gap).", "Measured on Ti2S (Pnnm): density 4.8 g/cm³.", "Measured on Ti2S (Pnnm): volume 14.72 Å³/atom (diffraction)."], "notes_on_the_results": {"notes": ["Through its 5 S, Ti1 shares edges with 12 Ti, and corners with 16 Ti (Ti–S–Ti 106 to 141°). Through its 4 S, Ti2 shares edges with 8 Ti, and corners with 16 Ti (Ti–S–Ti 87 to 137°).", "The crystal lies 50 meV per atom above another structure of this formula, a measured one (COD 2310457) in space group Pnnm. That structure has a formation energy of −1.209 eV per atom and 14.6 Å³ per atom, and is listed with 36 atoms in its primitive cell. On its own mesh of k-points, that structure's gap is zero in r²SCAN.", "No lower state came from starting with parallel or opposed spins."]}, "run_times": {"relaxation_and_ground_state": ["The learned potential PET-MAD, first guess at the structure, which DFT may not use (12 atoms): 14 s on 4 vCPUs (AMD EPYC).", "r²SCAN single point, 8 runs (12 atoms): from 12 s (60 k-points, spin-polarised) to 33 s (192 k-points, spin-polarised, light settings) on 4 vCPUs (AMD EPYC), summing to 2.8 min.", "r²SCAN single point, 4 runs: from 8 s (12 atoms, 192 k-points, spin-polarised, light settings) to 20 s (24 atoms, 96 k-points, spin-polarised, light settings) on 16 vCPUs (AMD EPYC), summing to 57 s.", "r²SCAN relaxation, 2 runs (12 atoms): 8 s (240 k-points, 5 steps) and 15 s (540 k-points, 4 steps) on 16 vCPUs (AMD EPYC).", "r²SCAN single point with band energies (12 atoms, 270 k-points, bands at 232 k-points): 11 s on 16 vCPUs (AMD EPYC).", "Together these used 36 vCPU-minutes."]}}